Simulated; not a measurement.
{"step": "H2O* + I* → HI* + OH*", "face": "δ-Ni₂Si(100)", "about": "Part of a network of reactions for the thermal atomic layer deposition of Ni2Si on itself. The slab was cut from the crystal at rev-vdW-DF2's lattice (a = 5.016, b = 3.715, c = 7.040 Å), and is 6.9 Å thick, with its lowest 44% of atoms held and Ni outermost. In rev-vdW-DF2 it had the lowest surface energy, by only 1 to 3%, of 57 endings of 9 low-index faces that aren't polar, each in its smallest cell, at chemical potentials midway between those of the film's equilibria with its two neighbouring solids. In rev-vdW-DF2's tests of this slab with Cl, CO and an adatom, a finer k-mesh than the energies' moved an energy of adsorption by up to 0.007 eV (0.5%), a wider cell (where the site was the same) by 0.009 eV (0.7%), and more held layers by 0.07 eV (5.0%), where the percentages are of those energies' mean size. The film is taken to be this form of the crystal, though it may grow in another, or be amorphous.", "method": "Plane-wave PAW DFT in our DFT code. rev-vdW-DF2 made the structures and vibrations, from starts that learned potentials proposed, and r²SCAN+rVV10, optB88-vdW and RPBE are single points on those structures. optB88-vdW is close kin to rev-vdW-DF2, so their agreement shows little, and RPBE has no dispersion, so it binds large fragments too weakly. A star marks what is adsorbed. Each fragment is alone in its cell on a clean face, where a film that grows is crowded and rough. Energies are electronic, with no zero-point energy unless they say so. The slab is Ni48Si24, with its lowest 32 atoms held, in a cell of 1.05 nm² by 22.5 Å, with a dipole correction. Its k-mesh is 2×2 shifted for structures and 3×3 for energies, which are extrapolated from a Gaussian smearing of 0.2 eV. Each energy had a search for lower electronic states. rev-vdW-DF2's also tested for a magnet, and the other methods have spin only where it found one. Wavenumbers are with the slab held still, so by the reduced mass the stretch of a bond to one of its atoms is too low, by up to about half where that atom is much the lighter. Reactants and products are each at their lowest found, and apart, from runs that aren't among those timed here. Atoms count as bonded within 1.22 times the sum of their covalent radii plus 0.1 Å, and hollows of different stacking aren't told apart.", "search": "The learned potential PET-MAD began 18 scans and 40 guesses with the bonds half made, and refined the lowest, which it also tried at 24 other places. Another learned potential climbed from 32 copies of the lowest tops. DFT tried 3 of the lowest paths, and a lower one may exist. Moves between sites and conformers are taken to be faster than the step. One calculator jumped between all these structures, which is the likely cause of any warning on its trajectory's energy.", "known_errors": ["Against 15 barriers of small molecules on Ru, Rh, Ir and NiAl, derived from measurements (three are those of functionals that match molecular beams, one of them RPBE), the mean absolute error was 0.41 eV (46% of the mean size) in rev-vdW-DF2, 0.50 (55%) in r²SCAN+rVV10, 0.35 (39%) in optB88-vdW and 0.16 (18%) in RPBE. On average rev-vdW-DF2 put the 7 from the gas 0.56 eV (77%) too low, the 5 splittings on the surface 0.29 eV (31%) too low and the 3 recombinations 0.28 eV (22%) too high. In rev-vdW-DF2, 29 differences between them of over 0.2 eV (0.87 on average) were 58% off, and 86% had the right sign. So rev-vdW-DF2 missed our pass mark (0.2 eV and 25%, with differences under 50% off and 85% right in sign). RPBE met it. Trends between faces are barely tested. No measured case had a halogen, a precursor or a large ligand, or was on Mo or a silicide.", "A random 162 steps were searched again on PET-MAD alone, about three times as hard and from another seed. In rev-vdW-DF2 its top was over 0.1 eV lower (about 14% of a typical barrier) in 24, and that much higher in 11. Only 10 of the lower ones were converged saddles that lead to the products, and those were at most 0.5 eV lower.", "As a test of the program alone, VASP made r²SCAN+rVV10 single points on the same structures for 1099 steps of smaller fragments without spin. Its barriers differed from our DFT code's by a mean 0.004 eV (0.6% of their mean size), and by at most 0.03."], "outcome": "The top is a saddle that was converged on DFT's forces, with a negative curvature along its mode. DFT relaxations from its two sides gave the structures before and after it. Those could stop at 0.05 eV/Å, so either may be a shelf and no true minimum.", "top_above_the_reactants_eV": {"rev-vdW-DF2": 1.28, "r²SCAN+rVV10": 1.36, "optB88-vdW": 1.23, "RPBE": 1.38, "range": "0.15 eV, 11% of their mean size (0.13 eV without RPBE)"}, "reaction_energy_eV": {"rev-vdW-DF2": 1.23, "r²SCAN+rVV10": 1.29, "optB88-vdW": 1.18, "RPBE": 1.25, "range": "0.11 eV, 9% of their mean size (0.11 eV without RPBE)", "signs": "agree"}, "rates": {"about": "By transition-state theory, at kT/h over the highest in free energy of the top and the two sides, with no tunnelling, diffusion or count of equivalent paths. Where two fragments meet, a constant is per site, and is to be multiplied by both coverages. The adsorbate's atoms vibrate harmonically on a rigid slab, with imaginary modes and those under 50 cm⁻¹ raised to that, which understates the entropy of what is loosely bound.", "°C": [200, 300, 400], "forward": {"rev-vdW-DF2_zero_point_change_to_the_top_eV": -0.14, "rev-vdW-DF2_prefactor_over_the_top_at_300_°C_per_s": "4.1e+11", "log10_rate_constant_per_s": {"rev-vdW-DF2": [-0.5, 1.6, 3.1], "r²SCAN+rVV10": [-1.3, 0.9, 2.5], "optB88-vdW": [0.0, 2.0, 3.4], "RPBE": [-1.5, 0.7, 2.3], "range": [1.5, 1.3, 1.1], "range_without_RPBE": [1.3, 1.1, 0.9]}}, "backward": {"rev-vdW-DF2_zero_point_change_to_the_top_eV": -0.02, "rev-vdW-DF2_prefactor_over_the_top_at_300_°C_per_s": "1.6e+12", "log10_rate_constant_per_s": {"rev-vdW-DF2": [11.8, 11.8, 11.9], "r²SCAN+rVV10": [11.6, 11.7, 11.8], "optB88-vdW": [11.8, 11.9, 11.9], "RPBE": [11.0, 11.2, 11.3], "range": [0.8, 0.7, 0.6], "range_without_RPBE": [0.2, 0.2, 0.1]}}}, "in_rev-vdW-DF2": {"apart": {"H2O*": "O to 1 Ni", "I*": "I to 2 Ni", "HI*": "I to 1 Ni", "OH*": "O to 1 Ni and 1 Si"}, "along_the_path": {"before": {"eV_against_the_top_on_the_structures_mesh": -0.84, "parting_O1–H3_Å": 0.99, "forming_H3–I4_Å": 2.52, "bonded": "O to 1 Si; I to 2 Ni"}, "top": {"eV_against_the_top_on_the_structures_mesh": 0.0, "parting_O1–H3_Å": 1.65, "forming_H3–I4_Å": 1.71, "bonded": "O to 1 Si; I to 1 Ni"}, "after": {"eV_against_the_top_on_the_structures_mesh": -0.06, "parting_O1–H3_Å": 2.69, "forming_H3–I4_Å": 1.65, "bonded": "O to 1 Ni and 1 Si; I to 1 Ni"}}, "at_the_top": {"bonds_to_the_slab_Å": {"O1–Si(s)": [1.79], "I4–Ni(s)": [2.56]}, "own_bonds_Å": {"O1–H2": 0.98, "H3–I4": 1.71}, "bader_charge_e": -0.61, "bader_charges_e": {"O1": -1.29, "H2": 0.56, "H3": 0.14, "I4": -0.02}, "work_function_eV": {"clean": 4.95, "with_it": 4.61}, "d_band_centre_of_the_bonded_atoms_when_clean_eV": -1.33, "largest_move_of_a_slab_atom_Å": 0.14, "wavenumbers_cm-1": "243i 23 52 94 142 385 458 542 689 870 1520 3550", "structure_Å": "O1 0.00 0.00 0.99; H2 -0.82 0.50 1.19; H3 1.01 0.63 2.14; I4 2.20 1.78 2.58; Si(s) 0.68 0.54 -0.57; Ni(s) 2.28 2.17 0.05"}}, "run_times": ["a search for a fragment's poses with the learned potential PET-MAD (75 atoms): 188 s on 16 vCPUs (AMD EPYC).", "a search for a step's saddles with the learned potential PET-MAD (76 atoms): 1,732 s on 16 vCPUs (AMD EPYC).", "rev-vdW-DF2 search for a saddle and its ends in our DFT code, with the learned potential PET-MAD choosing the steps (76 atoms): 879 s on 16 vCPUs (AMD EPYC).", "rev-vdW-DF2 relaxation of a slab in our DFT code (72 atoms): 23 s on 16 vCPUs (AMD EPYC).", "rev-vdW-DF2 single point on a slab in our DFT code, with a search for lower electronic states, 3 runs (72 to 76 atoms): 21 to 468 s each on 16 vCPUs (AMD EPYC, Intel Xeon).", "r²SCAN+rVV10 single point on a slab in our DFT code, with a search for lower electronic states, 2 runs (72 to 76 atoms): 89 to 102 s each on 16 vCPUs (AMD EPYC).", "optB88-vdW single point on a slab in our DFT code, with a search for lower electronic states, 2 runs (72 to 76 atoms): 32 to 89 s each on 16 vCPUs (AMD EPYC, Intel Xeon).", "RPBE single point on a slab in our DFT code, with a search for lower electronic states, 2 runs (72 to 76 atoms): 26 to 47 s each on 16 vCPUs (AMD EPYC, Intel Xeon).", "searches for saddles and their ends with a learned potential, and not DFT (76 atoms): 50 s on one shared H100.", "rev-vdW-DF2 force constants of an adsorbate by finite differences in our DFT code (76 atoms): 395 s on 16 vCPUs (AMD EPYC)."]}